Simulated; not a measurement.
{"formula": "BiAlO3", "space_group": "R3c", "property": "point defect", "of": {"defect": "Si on Al's site"}, "method": {"name": "DD-RSH-CAM supercell at one k-point, with the atoms held where r²SCAN left them after a search in PBEsol, and corrected for its size", "program": "VASP 6.6.1, with our DFT code for the band gap and the permittivities, and pydefect 0.10.1 for the correction", "known_error": "Seventeen donors' levels were 0.19 eV from measured ones on average, but the six deeper than 0.1 eV were 0.4 off and the worst 1.7."}, "notes": ["Charges from +1 to −1 were calculated, in a supercell of 80 atoms whose images lie 10.7 Å apart. There, at one mean-value k-point, away from Γ, VASP relaxed eight defect structures with PBEsol, and then, with r²SCAN, the best at each charge that the defect held. A relaxation stops, often at its first step in the second functional, once it is predicted to gain under 4 meV more in the first or 8 meV in the second, and that gain is counted. One that runs out of steps may have up to 50 meV left. The size correction (after Kumagai and Oba) uses a static permittivity of 30 to 56 by axis.", "Only the nearest neighbours are listed, so longer bonds may be left out.", "The remaining notes are on the crystal's structure and ground state.", "The measured crystal that matches it was made under high pressure, and may be only metastable at normal pressure.", "A real form can lie above another if it is made at high pressure or temperature. DFT can also misrank two forms, as r²SCAN puts rutile above anatase, and hcp Co above bcc.", "With spin–orbit coupling a gap in r²SCAN is usually too narrow, so it needn't be nearer the real one than the gap without."], "caution": "Some of these results are doubtful; see the notes after them.", "structure": {"cell": {"a": 5.373, "c": 13.358}, "sites": [["Bi", "6a", 0, 0, 0], ["Al", "6a", 0, 0, 0.2241], ["O", "18b", 0.1352, 0.3445, 0.295]], "relaxed_in": "r²SCAN", "starting_structure": "a measured one from the Crystallography Open Database"}, "values": {"host_band_gap_eV": 4.69, "stable_charges": [1, 0], "transition_levels": [{"charges": "+1/0", "above_valence_band_eV": 4.69, "below_conduction_band_eV": 0.0, "kind": "shallow donor"}]}, "ground_state": {"method": "r²SCAN", "program": "our DFT code", "energy_above_hull_meV_per_atom": 53, "magnetic_order": "none"}, "notes_on_the_results": {"notes": ["VASP then ran DD-RSH-CAM on three of the defect's structures and on the perfect cell, with the atoms held. Those are the states that were stable in r²SCAN or might become so, and the hybrid hasn't tested any other charge. The valence-band top is the perfect cell's highest level, moved by r²SCAN's step from its k-point to the true top, and the gap of 4.7 eV is DD-RSH-CAM's by our DFT code. These values leave out spin–orbit coupling, which narrows the ground state's gap by 0.43 eV. DD-RSH-CAM's share of exact exchange falls from 100% at short range to 18% at long range, which is the inverse of the crystal's electronic permittivity, and is half way between at 0.3 Å.", "As the Fermi level rises through the gap, the defect's charge goes from +1 to 0. (+1/0) is shallow: no deeper state of its electron was found, and a hydrogen-like model with a calculated band mass of 0.38 free-electron masses binds it by under 0.01 eV. No negative state was found to be stable in the gap (though the crossing (+1/−1) lies only 0.04 eV inside the conduction band).", "Counting from the valence-band top, the study from r²SCAN's energies, in HSE06's gap of 4.1 eV, has (+1/0) shallow, under 0.01 eV from the conduction-band bottom by a hydrogen-like model.", "At a charge of +1, it has 6 O at 1.78 to 1.89 Å, where Al had 6 O at 1.87 to 1.98 Å.", "In DD-RSH-CAM some of the charge is in a band at a charge of 0, so that state is left out.", "At a charge of −1 the extra electrons spread widely from each of the search's usual starting structures that settled in PBEsol, whose conduction band lies too low. So four distorted starting structures were relaxed again at a k-point where that band lies 0.50 eV higher. The lowest structure that kept those electrons localised wasn't the best at that charge back at the usual k-point. A DX centre isn't ruled out.", "These further numbers aren't settled. A state at a charge of 0 isn't counted, since some of the charge is in a band. If it is counted, then by DD-RSH-CAM's own states, at +1, 0 and −1, (+1/0) lies 0.23 eV inside the conduction band. The energy of so spread an electron depends on the cell. At its one k-point, the perfect crystal's lowest empty level lies 0.65 eV above the conduction-band bottom, and the electron gains up to 0.34 eV by exchange with itself.", "A shallow level's depth isn't the hybrid's own, since the model takes its mass and permittivity from the study in r²SCAN. In our tests on nine oxides of Zn, Cd or main-group metals, DD-RSH-CAM's gap was always wider than the measured one, by 0.7 eV on average. So this gap may be too wide, and levels may lie nearer one edge or both than is given.", "The remaining notes are on the crystal's structure and ground state.", "Another structure of this formula, one built by analogy with a form of BiGaO₃, in space group Pcca, lies 7 meV per atom below the crystal.", "Without spin–orbit coupling, a wide gap in r²SCAN of an oxide of Bi is typically within about 10% of the measured edge of absorption."]}, "run_times": {"this_property": ["Our DFT code, r²SCAN DFPT permittivity and Born charges with their ground state (10 atoms, 108 k-points, further k-points of its own for the field's response): 11 s on 4 vCPUs (AMD EPYC).", "Our DFT code, RPA@r²SCAN dielectric matrix at one q-point with its ground state (10 atoms, 4 k-points, 999 empty bands, 150 eV screening cutoff): 7 s on 16 vCPUs (AMD EPYC).", "Our DFT code, DD-RSH-CAM single point (10 atoms, 4×4×4 k-mesh): 14 s on 16 vCPUs (AMD EPYC).", "Our DFT code, DD-RSH-CAM's screened stand-in single point with band energies (10 atoms, 4×4×4 k-mesh, bands at 1 k-point): 19 s on 16 vCPUs (AMD EPYC).", "Our DFT code, r²SCAN single point (10 atoms, 108 k-points): 6 s on 4 vCPUs (AMD EPYC).", "Our DFT code, HSE06 single point with band energies (10 atoms, 4×4×4 k-mesh, bands at 1 k-point): 13 s on 16 vCPUs (AMD EPYC).", "Our DFT code, r²SCAN single point with band energies (10 atoms, 196 k-points, bands at 4 k-points): 8 s on 4 vCPUs (AMD EPYC).", "Our DFT code, r²SCAN DFPT Γ-point phonons, permittivity and Born charges with their ground state (10 atoms, 108 k-points, further k-points of its own for the field's response): 13 s on 16 vCPUs (AMD EPYC).", "pydefect, finite-size charge corrections, 11 runs: 2 to 3 s each on 4 vCPUs, summing to 25 s.", "Its runs, timed or not, include those on the perfect crystal, and the semilocal search for the defect's structures."]}}